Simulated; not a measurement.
{"formula": "Sr3Ga3TaSi2O14", "space_group": "P321", "property": "the electronic and static permittivities, Born charges and optical vibrations at Γ", "method": {"name": "the dielectric response, starting from the crystal as relaxed in HSE06", "program": "our DFT code", "run_in": "HSE06", "by_quantity": ["birefringence: HSE06, of the electrons alone, at long wavelengths; in size", "refractive index: HSE06, of the electrons alone, at long wavelengths"], "in_general": "Perturbation theory gives the electronic permittivity and, except in most magnets, the Born charges. Where it can't take the ground state's functional, another stands in. Harmonic vibrations give the ions' part. Against measurements, r²SCAN's electronic permittivity was typically 5% off (HSE06's 2%), at worst 31% high or 66% low, and the top frequency 3%. Across 120 crystals, r²SCAN's static permittivity was typically 4% off below 20, and 21% above. Our DFT code gives the electrons' response and force constants. A repeat uses VASP. Our own scripts take slopes where runs give only forces or Berry phases, impose symmetry and sum rules, find the modes, and apply Gonze and Lee's formulas.", "caveats": ["Our DFT code calculated the response to a field and the vibrations at Γ by perturbation theory in HSE06, for the relaxed crystal. The force constants come from a coarser k-mesh than usual, and are corrected by the change that r²SCAN shows between the two. The field's k-mesh was a little too coarse. So the response is corrected by two thirds of the change that r²SCAN shows from that mesh to a converged one, since HSE06's electronic permittivity changed by about that share in our tests.", "Those differ slightly, which adds to the error of any difference between the runs, and can by itself fail a check."]}, "structure": {"cell": {"a": 8.327, "c": 5.079}, "sites": [["Sr", "3e", 0.4263, 0, 0], ["Ga", "3f", 0.7446, 0, 0.5], ["Ta", "1a", 0, 0, 0], ["Si", "2d", "1/3", "2/3", 0.5358], ["O", "2d", "1/3", "2/3", 0.222], ["O", "6g", 0.0957, 0.2209, 0.2307], ["O", "6g", 0.166, 0.6903, 0.6682]], "relaxed_in": "HSE06", "starting_structure": "a measured one from the Crystallography Open Database"}, "values": {"electronic_permittivity": 3.09, "static_permittivity": 13.4, "refractive_index": 1.759, "birefringence": 0.049, "lowest_optical_vibration_at_Γ_in_cm⁻¹": 61, "highest_vibration_at_Γ_without_the_longitudinal_shift_in_cm⁻¹": 1006, "highest_vibration_at_Γ_with_the_longitudinal_shift_in_cm⁻¹": 1043}, "notes_on_the_results": {"notes": ["Our DFT code calculated the response to a field and the vibrations at Γ by perturbation theory in HSE06, for the relaxed crystal. The force constants come from a coarser k-mesh than usual, and are corrected by the change that r²SCAN shows between the two. The field's k-mesh was a little too coarse. So the response is corrected by two thirds of the change that r²SCAN shows from that mesh to a converged one, since HSE06's electronic permittivity changed by about that share in our tests. Uncorrected, its mean is 3.08.", "Electronic permittivity ε∞, with the ions held: 3.04 in the plane of a and b and 3.21 along c, with a mean of 3.09. Well below the gap and above the vibrations, the mean gives a refractive index of 1.759, and the birefringence is 0.049, with the higher index for a field along c.", "Born charges in e, as means over directions, with their range over an element's sites: Sr +2.52, Ga +2.98, Ta +5.94, Si +3.11, O −2.21 to −1.83.", "Static permittivity, with the ions free and the cell held: 11.8 in the plane of a and b and 16.5 along c, with a mean of 13.4. Of the 10.3 that the ions add to the mean, 1.97 comes from the vibration at 180 cm⁻¹ (kinetic energy 56% O, 23% Ga and 16% Sr), 1.89 from that at 61 cm⁻¹ (70% O and 20% Sr) and 0.86 from that at 90 cm⁻¹ (82% Sr and 12% Ta). The polar vibrations' mean frequency, weighted by what each adds and taken over inverse squares, is 111 cm⁻¹.", "Optical vibrations at Γ, without the longitudinal shift, run from 61 to 1006 cm⁻¹, and number 66. The lowest one's kinetic energy is 70% O and 20% Sr, and the highest one's 57% O and 43% Si. With the field that a long polar wave brings, the highest frequency in any direction is 1043 cm⁻¹."]}, "run_times": {"this_calculation": ["Our DFT code, HSE06 DFPT Γ-point phonons with their ground state (23 atoms, 16 k-points): 10 min on 16 vCPUs (AMD EPYC).", "Our DFT code, r²SCAN DFPT Γ-point phonons with their ground state, 2 runs (23 atoms): 39 s (16 k-points) and 50 s (36 k-points) on 16 vCPUs (Intel Xeon).", "Our DFT code, HSE06 single point (23 atoms, 9 k-points): 11 s on 16 vCPUs (Intel Xeon).", "Our DFT code, HSE06 DFPT permittivity and Born charges with their ground state (23 atoms, 9 k-points): 3.0 min on 16 vCPUs (AMD EPYC).", "Our DFT code, r²SCAN DFPT permittivity and Born charges with their ground state (23 atoms, 9 k-points): 56 s on 4 vCPUs (AMD EPYC).", "Our DFT code, r²SCAN DFPT permittivity and Born charges with their ground state (23 atoms, 36 k-points, 36-point k-mesh for the density and further k-points of its own for the field's response): 20 s on 16 vCPUs (Intel Xeon).", "Together these used 4.1 vCPU-hours."]}}